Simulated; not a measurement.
{"material": "SnSe₂ on HfNBr", "family": "stacked monolayers of unlike semiconductors", "design": {"first": "HfNBr", "second": "SnSe2"}, "what": "The band offsets of one monolayer on another. The barrier for an electron is the second sheet's conduction edge less the first's, and for a hole the first's valence edge less the second's. Where a sheet's two faces are of different elements, the one named last faces the other sheet. A polar sheet's free structure may be given either way up. No sheet's stability was tested. Structures are Cartesian, in Å.", "method": "Each free sheet is relaxed in r²SCAN+rVV10 within its structure type, after a rough relaxation in PBEsol. Its band edges against the vacuum are HSE06's, with r²SCAN's shift by spin–orbit coupling. A slightly strained common cell, relaxed in r²SCAN+rVV10, adds the dipole that joining makes. It stands for a twisted or incommensurate stack, on which the spacing and binding depend. The sheets' mixing of states and screening of each other are left out, as are excitons, and an alloy is one ordered cell. All is in VASP, without spin polarisation.", "check_against_measurements": {"summary": "No barrier for electrons was scored against a measurement in this family. Five between dichalcogenides of Mo, W or Pt were missed by 0.07 eV on average (Baranowski 2017, Li 2021, Catanzaro 2023, Zhao 2024, Zhang 2025). The one that was found for another sheet, from MoS₂ into BN, is converted from two measurements for holes that disagree (Xing 2020, Huberich 2026), and the calculation is 1.3 eV under their mean. The barrier for holes failed its check, mostly through doubtful measurements that it missed by up to 2.8 eV, as from WSe₂ into SnS₂ (Zribi 2019). It was 0.4 to 0.5 eV too small into BN from three dichalcogenides (Ulstrup 2019, Sushko 2020, Magorrian 2022), and 0.4 too large from MoSe₂ into PbI₂ (Xiao 2020). From WS₂ into GaS it is 0.97 eV, against 0.58 for stoichiometric GaS and 0.92 for a sulphur-poor film (Lu 2021). The least change below is a guess from those misses. No binding energy was checked.", "properties": {"barrier for electrons": {"bar": "unchecked", "least_change_taken_as_resolved": "0.6 eV"}}, "failed": {"barrier for holes": "an error in a change of 1.12 eV, against a bar of 0.35 and 1.07 for predicting no change, mostly through three doubtful measurements among nine"}}, "caution": "Some of these results are doubtful; see the notes after them.", "first": {"name": "HfNBr", "formula": "HfNBr", "structure_type": "like β-ZrNCl", "edges_against_the_facing_vacuum_eV": {"r2SCAN": {"valence": -6.532, "conduction": -4.19}, "HSE06": {"valence": -6.974, "conduction": -3.95}, "HSE06_with_spin_orbit_shift": {"valence": -6.949, "conduction": -3.977}}, "edges_in_this_cell's_zone": ["0.17 Å⁻¹ from Γ", "K"], "gap_eV": 2.972, "least_direct_gap_eV": 3.448, "vacuum_rise_from_far_to_facing_side_eV": 0.0, "before_relaxing": {"symbols": ["Br", "Hf", "N", "N", "Hf", "Br"], "cell": [[3.62, 0.0, 0.0], [-1.81, 3.135012, 0.0], [0.0, 0.0, 20.620879]], "positions": [[1.81, 1.045004, 7.0], [0.0, 0.0, 9.010439], [-0.0, 2.090008, 9.460439], [0.0, 0.0, 11.160439], [-0.0, 2.090008, 11.610439], [1.81, 1.045004, 13.620879]]}, "relaxed": {"symbols": ["Br", "Hf", "N", "N", "Hf", "Br"], "cell": [[3.603052, 0.0, 0.0], [-1.801526, 3.120334, 0.0], [0.0, 0.0, 20.526347]], "positions": [[1.801526, 1.040111, 7.0], [0.0, -0.0, 8.972012], [0.0, 2.080223, 9.402258], [0.0, -0.0, 11.124088], [0.0, 2.080223, 11.554334], [1.801526, 1.040111, 13.526347]]}}, "second": {"name": "SnSe2", "formula": "SnSe2", "structure_type": "octahedra, like CdI₂", "edges_against_the_facing_vacuum_eV": {"r2SCAN": {"valence": -6.34, "conduction": -5.214}, "HSE06": {"valence": -6.574, "conduction": -5.08}, "HSE06_with_spin_orbit_shift": {"valence": -6.52, "conduction": -5.068}}, "edges_in_this_cell's_zone": ["Γ", "M"], "gap_eV": 1.452, "least_direct_gap_eV": 1.83, "vacuum_rise_from_far_to_facing_side_eV": -0.0, "before_relaxing": {"symbols": ["Se", "Sn", "Se"], "cell": [[3.7037, 0.0, 0.0], [-1.85185, 3.207498, 0.0], [0.0, 0.0, 16.922763]], "positions": [[-0.0, 2.138332, 7.0], [0.0, 0.0, 8.461381], [1.85185, 1.069166, 9.922763]]}, "relaxed": {"symbols": ["Se", "Sn", "Se"], "cell": [[3.819432, 0.0, 0.0], [-1.909716, 3.307725, 0.0], [0.0, 0.0, 17.158352]], "positions": [[-0.0, 2.20515, 7.0], [-0.0, 0.0, 8.579176], [1.909716, 1.102575, 10.158352]]}}, "alignment": "type I, with both carriers lowest in SnSe₂", "barriers_from_first_into_second_eV": {"electron": -1.036, "hole": -0.484}, "stack": {"principal_strains": [[0.0093, 0.0093], [-0.009, -0.009]], "spacing_A": 3.566, "rigid_binding_meV_per_A2": 12.96, "rise_of_second_sheet_by_the_dipole_eV": 0.054, "before_relaxing": {"symbols": ["Br", "Hf", "N", "N", "Hf", "Br", "Br", "Hf", "N", "N", "Hf", "Br", "Br", "Hf", "N", "N", "Hf", "Br", "Br", "Hf", "N", "N", "Hf", "Br", "Br", "Hf", "N", "N", "Hf", "Br", "Br", "Hf", "N", "N", "Hf", "Br", "Br", "Hf", "N", "N", "Hf", "Br", "Br", "Hf", "N", "N", "Hf", "Br", "Br", "Hf", "N", "N", "Hf", "Br", "Br", "Hf", "N", "N", "Hf", "Br", "Br", "Hf", "N", "N", "Hf", "Br", "Br", "Hf", "N", "N", "Hf", "Br", "Br", "Hf", "N", "N", "Hf", "Br", "Se", "Sn", "Se", "Se", "Sn", "Se", "Se", "Sn", "Se", "Se", "Sn", "Se", "Se", "Sn", "Se", "Se", "Sn", "Se", "Se", "Sn", "Se", "Se", "Sn", "Se", "Se", "Sn", "Se", "Se", "Sn", "Se", "Se", "Sn", "Se", "Se", "Sn", "Se"], "cell": [[13.111493, 0.0, 0.0], [-6.555745, 11.354886, 0.0], [0.0, 0.0, 26.996699]], "positions": [[-3.530017, 8.443377, 7.0], [-3.025728, 10.481433, 8.972012], [-1.512863, 9.025678, 9.402258], [-3.025728, 10.481433, 11.124088], [-1.512863, 9.025678, 11.554334], [-3.530017, 8.443377, 13.526347], [1e-06, 7.569924, 7.0], [0.504289, 9.60798, 8.972012], [2.017154, 8.152225, 9.402258], [0.504289, 9.60798, 11.124088], [2.017154, 8.152225, 11.554334], [1e-06, 7.569924, 13.526347], [3.530018, 6.696471, 7.0], [4.034306, 8.734527, 8.972012], [5.547171, 7.278773, 9.402258], [4.034306, 8.734527, 11.124088], [5.547171, 7.278773, 11.554334], [3.530018, 6.696471, 13.526347], [7.060035, 5.823019, 7.0], [7.564324, 7.861075, 8.972012], [9.077188, 6.40532, 9.402258], [7.564324, 7.861075, 11.124088], [9.077188, 6.40532, 11.554334], [7.060035, 5.823019, 13.526347], [-2.521441, 4.949566, 7.0], [-2.017152, 6.987622, 8.972012], [-0.504287, 5.531867, 9.402258], [-2.017152, 6.987622, 11.124088], [-0.504287, 5.531867, 11.554334], [-2.521441, 4.949566, 13.526347], [1.008577, 4.076113, 7.0], [1.512865, 6.114169, 8.972012], [3.02573, 4.658414, 9.402258], [1.512865, 6.114169, 11.124088], [3.02573, 4.658414, 11.554334], [1.008577, 4.076113, 13.526347], [4.538594, 3.20266, 7.0], [5.042882, 5.240716, 8.972012], [6.555747, 3.784962, 9.402258], [5.042882, 5.240716, 11.124088], [6.555747, 3.784962, 11.554334], [4.538594, 3.20266, 13.526347], [8.068611, 2.329208, 7.0], [8.5729, 4.367264, 8.972012], [10.085764, 2.911509, 9.402258], [8.5729, 4.367264, 11.124088], [10.085764, 2.911509, 11.554334], [8.068611, 2.329208, 13.526347], [11.598628, 1.455755, 7.0], [-1.008576, 3.493811, 8.972012], [0.504289, 2.038056, 9.402258], [-1.008576, 3.493811, 11.124088], [0.504289, 2.038056, 11.554334], [11.598628, 1.455755, 13.526347], [2.017153, 0.582302, 7.0], [2.521441, 2.620358, 8.972012], [4.034306, 1.164603, 9.402258], [2.521441, 2.620358, 11.124088], [4.034306, 1.164603, 11.554334], [2.017153, 0.582302, 13.526347], [-1.008575, 11.063735, 7.0], [6.051458, 1.746905, 8.972012], [7.564323, 0.291151, 9.402258], [6.051458, 1.746905, 11.124088], [7.564323, 0.291151, 11.554334], [-1.008575, 11.063735, 13.526347], [2.521442, 10.190282, 7.0], [9.581476, 0.873453, 8.972012], [4.538595, 10.772584, 9.402258], [9.581476, 0.873453, 11.124088], [4.538595, 10.772584, 11.554334], [2.521442, 10.190282, 13.526347], [6.051459, 9.31683, 7.0], [0.0, 0.0, 8.972012], [-5.042881, 9.899131, 9.402258], [0.0, 0.0, 11.124088], [-5.042881, 9.899131, 11.554334], [6.051459, 9.31683, 13.526347], [4.680498, 7.739924, 19.996699], [3.587874, 9.632405, 18.417523], [2.49525, 7.739924, 16.838347], [7.958371, 5.847443, 19.996699], [6.865747, 7.739924, 18.417523], [5.773123, 5.847443, 16.838347], [-1.875248, 7.739924, 19.996699], [-2.967872, 9.632405, 18.417523], [-4.060497, 7.739924, 16.838347], [1.402625, 5.847443, 19.996699], [0.310001, 7.739924, 18.417523], [-0.782624, 5.847443, 16.838347], [4.680498, 3.954962, 19.996699], [3.587874, 5.847443, 18.417523], [2.495249, 3.954962, 16.838347], [7.958371, 2.062481, 19.996699], [6.865747, 3.954962, 18.417523], [5.773122, 2.062481, 16.838347], [11.236244, 0.17, 19.996699], [10.14362, 2.062481, 18.417523], [9.050995, 0.17, 16.838347], [-1.875248, 3.954962, 19.996699], [-2.967873, 5.847443, 18.417523], [9.050996, 3.954962, 16.838347], [1.402625, 2.062481, 19.996699], [0.31, 3.954962, 18.417523], [-0.782624, 2.062481, 16.838347], [4.680498, 0.17, 19.996699], [3.587873, 2.062481, 18.417523], [2.495249, 0.17, 16.838347], [1.402625, 9.632405, 19.996699], [6.865746, 0.17, 18.417523], [-0.782623, 9.632405, 16.838347], [-5.153121, 9.632405, 19.996699], [0.31, 0.17, 18.417523], [5.773123, 9.632405, 16.838347]]}, "relaxed": {"symbols": ["Br", "Hf", "N", "N", "Hf", "Br", "Br", "Hf", "N", "N", "Hf", "Br", "Br", "Hf", "N", "N", "Hf", "Br", "Br", "Hf", "N", "N", "Hf", "Br", "Br", "Hf", "N", "N", "Hf", "Br", "Br", "Hf", "N", "N", "Hf", "Br", "Br", "Hf", "N", "N", "Hf", "Br", "Br", "Hf", "N", "N", "Hf", "Br", "Br", "Hf", "N", "N", "Hf", "Br", "Br", "Hf", "N", "N", "Hf", "Br", "Br", "Hf", "N", "N", "Hf", "Br", "Br", "Hf", "N", "N", "Hf", "Br", "Br", "Hf", "N", "N", "Hf", "Br", "Se", "Sn", "Se", "Se", "Sn", "Se", "Se", "Sn", "Se", "Se", "Sn", "Se", "Se", "Sn", "Se", "Se", "Sn", "Se", "Se", "Sn", "Se", "Se", "Sn", "Se", "Se", "Sn", "Se", "Se", "Sn", "Se", "Se", "Sn", "Se", "Se", "Sn", "Se"], "cell": [[13.111493, 0.0, 0.0], [-6.555745, 11.354886, 0.0], [0.0, 0.0, 27.249504]], "positions": [[-3.529929, 8.442966, 7.000042], [-3.025595, 10.481421, 8.965968], [-1.513046, 9.025495, 9.388], [-3.02501, 10.482131, 11.106531], [-1.513268, 9.025925, 11.529244], [-3.527136, 8.447981, 13.490514], [-0.0001, 7.570001, 7.000466], [0.504104, 9.608037, 8.96634], [2.01669, 8.15245, 9.388061], [0.503957, 9.608232, 11.108164], [2.017054, 8.152556, 11.529903], [0.000851, 7.570935, 13.501542], [3.529803, 6.696591, 7.000312], [4.033826, 8.734567, 8.966003], [5.547018, 7.278947, 9.3884], [4.033294, 8.734091, 11.106733], [5.547271, 7.279186, 11.52828], [3.532496, 6.694048, 13.498957], [7.060234, 5.823599, 7.000372], [7.564119, 7.861033, 8.966097], [9.077363, 6.405357, 9.388033], [7.564979, 7.859986, 11.106423], [9.076999, 6.404917, 11.528795], [7.066163, 5.823126, 13.497361], [-2.521465, 4.949757, 7.000307], [-2.017007, 6.987582, 8.96637], [-0.504092, 5.531898, 9.388214], [-2.016703, 6.987409, 11.108039], [-0.504433, 5.531724, 11.530323], [-2.520445, 4.949891, 13.501071], [1.008828, 4.076598, 7.0], [1.512761, 6.114351, 8.966493], [3.02554, 4.658753, 9.388206], [1.51268, 6.114331, 11.108528], [3.026287, 4.658599, 11.52982], [1.005378, 4.075986, 13.499494], [4.537992, 3.202775, 7.000351], [5.042691, 5.240819, 8.966234], [6.555798, 3.785066, 9.388165], [5.043713, 5.240506, 11.10744], [6.555869, 3.785026, 11.529599], [4.536923, 3.205758, 13.501058], [8.068798, 2.32879, 7.000349], [8.572983, 4.367349, 8.966135], [10.085801, 2.911476, 9.388479], [8.572973, 4.366288, 11.107459], [10.08577, 2.911211, 11.529353], [8.067378, 2.327503, 13.502596], [11.598981, 1.455875, 7.000044], [-1.008542, 3.494156, 8.966163], [0.504293, 2.038315, 9.38777], [-1.009119, 3.494171, 11.107418], [0.50438, 2.038028, 11.52812], [11.594524, 1.451637, 13.492207], [2.016924, 0.582025, 7.000057], [2.521492, 2.620533, 8.966135], [4.034315, 1.164766, 9.388343], [2.522, 2.62165, 11.107002], [4.034111, 1.164699, 11.52862], [2.012558, 0.58579, 13.48699], [-1.008571, 11.063694, 7.000301], [6.051456, 1.746969, 8.966159], [7.564142, 0.291036, 9.388193], [6.051347, 1.747854, 11.107491], [7.563821, 0.291628, 11.529447], [-1.010124, 11.067505, 13.498729], [2.520844, 10.190481, 7.000004], [9.581355, 0.873742, 8.966087], [4.538289, 10.772629, 9.387637], [9.579998, 0.873589, 11.107048], [4.538317, 10.772693, 11.527582], [2.521275, 10.186415, 13.497453], [6.05112, 9.317315, 7.00008], [-0.000183, 0.000242, 8.966263], [-5.042933, 9.899233, 9.387472], [-0.000589, 0.000397, 11.106932], [-5.042962, 9.899121, 11.526672], [6.054034, 9.31418, 13.484126], [4.679603, 7.739709, 20.248197], [3.586591, 9.631781, 18.656674], [2.493442, 7.742503, 17.059889], [7.958034, 5.845624, 20.247715], [6.865738, 7.738837, 18.658192], [5.768945, 5.847763, 17.062027], [-1.876049, 7.739753, 20.247415], [-2.967575, 9.632043, 18.657283], [-4.064622, 7.735322, 17.066416], [1.403114, 5.84671, 20.246038], [0.309375, 7.739967, 18.654077], [-0.781321, 5.846854, 17.058702], [4.681089, 3.954239, 20.248278], [3.589006, 5.847242, 18.653621], [2.499132, 3.954025, 17.059827], [7.957394, 2.062968, 20.24824], [6.865897, 3.953783, 18.655168], [5.775812, 2.059931, 17.058089], [11.23579, 0.170356, 20.248172], [10.142024, 2.062313, 18.656076], [9.052924, 0.174874, 17.061634], [-1.876425, 3.954649, 20.247836], [-2.967258, 5.846308, 18.654], [9.050533, 3.955724, 17.058405], [1.402944, 2.062796, 20.24837], [0.309809, 3.954498, 18.654969], [-0.776864, 2.065949, 17.065416], [4.681804, 0.169781, 20.247738], [3.588359, 2.063391, 18.6564], [2.50042, 0.165336, 17.070244], [1.402151, 9.633126, 20.247738], [6.865773, 0.170841, 18.654002], [-0.781463, 9.628509, 17.060284], [-5.153394, 9.63183, 20.249504], [0.310241, 0.17035, 18.658021], [5.770942, 9.635871, 17.07144]]}}, "notes_on_the_results": {"warnings": ["One barrier is too near zero for this method to settle the type of alignment."]}, "run_times": ["r²SCAN+rVV10 relaxation of a free sheet in VASP, on 9×9 k-points (6 atoms): 407 s on 16 vCPUs (AMD EPYC).", "r²SCAN and HSE06 bands of a free sheet in VASP, on 18×18 k-points (6 atoms): 1,938 s on 16 vCPUs (AMD EPYC).", "r²SCAN bands of a free sheet with spin–orbit coupling in VASP, on 36×36 k-points (6 atoms): 774 s on 16 vCPUs (AMD EPYC).", "r²SCAN+rVV10 relaxation of a free sheet in VASP, on 8×8 k-points (3 atoms): 211 s on 16 vCPUs (AMD EPYC).", "r²SCAN and HSE06 bands of a free sheet in VASP, on 12×12 k-points (3 atoms): 139 s on 16 vCPUs (Intel Xeon).", "r²SCAN bands of a free sheet with spin–orbit coupling in VASP, on 24×24 k-points (3 atoms): 206 s on 16 vCPUs (AMD EPYC).", "r²SCAN+rVV10 search for the stack's spacing in VASP, on 2×2 k-points (114 atoms): 2,157 s on 60 vCPUs (Intel Xeon).", "r²SCAN+rVV10 relaxation of the stack in VASP, on 2×2 k-points (114 atoms): 2,301 s on 60 vCPUs (Intel Xeon).", "r²SCAN+rVV10 energy and dipole of the stack in VASP, on 2×2 k-points (114 atoms): 1,334 s on 60 vCPUs (AMD EPYC).", "r²SCAN+rVV10 energy and dipole of the stack's lower sheet in VASP, on 2×2 k-points (78 atoms): 1,475 s on 60 vCPUs (AMD EPYC).", "r²SCAN+rVV10 energy and dipole of the stack's upper sheet in VASP, on 2×2 k-points (36 atoms): 399 s on 60 vCPUs (Intel Xeon)."]}